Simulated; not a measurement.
{"formula": "PaI3Cl", "space_group": "C2/m", "property": "effective masses", "method": {"name": "r²SCAN+rVV10 without spin–orbit coupling or phonons, as the bare bands' conductivity masses, averaged over each edge's carriers at 300 K", "program": "The DFT code and BoltzTraP2 26.3.1"}, "notes": ["A carrier's mass is the harmonic mean over directions.", "The distance to the next band is the least at one k-point, among the states within 0.1 eV of the edge.", "The moments are held in their order, which a real crystal may have lost at 300 K. Another order, even of nearly the same energy, can halve or double a heavy mass.", "Values are capped at 50 mₑ. A heavier mass is only rough, and the interpolation's noise can make it far too light.", "In reality an actinide's 5f bands are much changed by spin–orbit coupling and by correlation, which are left out, so the figures for any edge that is made of them are only a rough guide.", "The remaining notes are on the crystal's structure and ground state.", "Few compounds of Pa have been made, so a missing competing phase is likelier than usual.", "A partly filled 5f shell has several states in r²SCAN, and a calculation can end in one that is up to 0.1 eV per atom above the lowest, with another gap and another ranking of the magnetic orders. An order of the 5f electrons can distort a crystal far more here than it really does: in our tests it strained a cubic one by 3.5%.", "r²SCAN puts the filled 5f levels of protactinium too high and the empty ones too low, so the real gap may be much wider than r²SCAN's, as it was by 1.5 to 2 eV in our tests of three dioxides.", "With spin–orbit coupling a gap in r²SCAN+rVV10 is usually too narrow, so it needn't be nearer the real one than the gap without.", "r²SCAN+rVV10 can choose the wrong magnetic order, or give one to a crystal that really has none."], "caution": "Some of these results are doubtful; see the notes after them.", "structure": {"cell": {"a": 13.691, "b": 8.73, "c": 9.755, "beta": 133.2}, "sites": [["Pa", "4e", 0.25, 0.25, 0], ["I", "4i", 0.2177, 0, 0.1919], ["I", "8j", 0.0413, 0.2534, 0.3162], ["Cl", "4i", 0.2688, 0, 0.8483]], "relaxed_in": "r²SCAN+rVV10", "starting_structure": "a calculated one from the Alexandria database"}, "values": {"electron_mass_mₑ": 21, "electron_masses_by_direction_mₑ": {"along b": 8.3, "at 2° from the normal to the ab plane": "over 50", "at 2° from a": "over 50"}, "electron_density_of_states_mass_mₑ": 14, "effective_density_of_conduction_states_at_300_K_per_cm3": 1.3e+21, "distance_to_the_next_conduction_band_of_its_spin_eV": 0.0, "hole_mass_mₑ": "over 50", "hole_masses_by_direction_mₑ": {"along b": "over 50", "at 13° from the normal to the ab plane": "over 50", "at 13° from a": "over 50"}, "hole_density_of_states_mass_mₑ": 29, "effective_density_of_valence_states_at_300_K_per_cm3": 3.9e+21, "distance_to_the_next_valence_band_of_its_spin_eV": 0.0}, "ground_state": {"method": "r²SCAN+rVV10", "program": "dft", "energy_above_hull_meV_per_atom": 62, "magnetic_order": "antiferromagnetic"}, "notes_on_the_results": {"notes": ["Electrons: 8.28 mₑ along b, 52 at 2° from the normal to the ab plane and 520 at 2° from a, with a harmonic mean of 21.2. Their density-of-states mass, with all bands and valleys, is 14.1 mₑ. At the edge's own wavevector, the next band of its spin lies 0.03 eV higher. Among the states within 0.1 eV of the edge, that vertical distance falls to zero.", "Holes: 960 mₑ along b, 3700 at 13° from the normal to the ab plane and 8500 at 13° from a, with a harmonic mean of 2100. Their density-of-states mass, with all bands and valleys, is 29.1 mₑ. Two bands of one spin meet at the edge, to within 5 meV.", "The gap of these bands, 0.89 eV, is well under HSE06's, 2.89, so their edges may be other states than the real ones, or have other shapes.", "The magnetic cell is twice as large as the crystal's primitive cell. That folds the bands, so the next band can be the same one, brought from another wavevector.", "The remaining notes are on the crystal's structure and ground state.", "The crystal's relaxation began in space group Imma with 10 atoms in the primitive cell, and didn't keep that symmetry.", "The ground state's moments on protactinium are the spins alone, without the orbital moments that spin–orbit coupling brings. The real moments on protactinium, and their order, may be quite different, or they may vanish.", "The ground state's band edges weren't searched for again with spin–orbit coupling, so its gap with that may be too wide."], "on_the_method": {"known_error": "We have no test on magnets or on bands as narrow as its electrons' and holes', whose masses depend strongly on the functional, and whose real carriers often hop as small polarons."}}, "run_times": {"this_property": ["r²SCAN+rVV10 single point with band energies, 4 runs (20 atoms, 48 k-points, spin-polarised): from 62 s (bands at 21 k-points) to 8.5 min (bands at 320 k-points) on 16 vCPUs (Intel Xeon), summing to 16 min.", "BoltzTraP2, band interpolation and Boltzmann transport (20 atoms, 20 bands, 90 irreducible k-points): 4 s on 4 vCPUs (AMD EPYC).", "Together these used 4.4 vCPU-hours."]}}